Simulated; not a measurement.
{"formula": "La2Te4O11", "space_group": "C2/c", "property": "Bader charges", "method": {"name": "r²SCAN, with Bader's analysis of the density", "program": "our DFT code", "known_error": "In our tests on over 100 crystals, our DFT code's and VASP's mean charges of an element differed by 0.01 e in the median, and by about 0.3 e at most, in perchlorates, where our DFT code's match a calculation with all the electrons."}, "notes": ["A Bader charge is not an oxidation state: in a salt it's usually smaller, and in an alloy it also counts how the atoms share the space.", "Our own script averages the atoms' charges, and gives any maximum of the density on a bond between two like atoms of a non-metal or metalloid to those atoms.", "The values leave out spin–orbit coupling.", "The remaining notes are on the crystal's structure and ground state.", "The gap in r²SCAN is typically 20 to 30% too narrow, by our tests."], "values": {"mean_charges_e": {"La": 2.28, "Te": 2.34, "O": -1.26}, "mean_basin_volumes_Å3": {"La": 17.7, "Te": 18.6, "O": 14.8}}, "structure": {"cell": {"a": 12.864, "b": 5.318, "c": 16.556, "beta": 105.32}, "sites": [["La", "8f", 0.1184, 0.2453, 0.038], ["Te", "8f", 0.1177, 0.2278, 0.7019], ["Te", "8f", 0.1324, 0.2203, 0.3723], ["O", "4e", 0, 0.651, 0.25], ["O", "8f", 0.0261, 0.0968, 0.6026], ["O", "8f", 0.075, 0.3754, 0.4527], ["O", "8f", 0.1443, 0.4508, 0.1717], ["O", "8f", 0.2066, 0.0389, 0.9411], ["O", "8f", 0.2513, 0.4281, 0.3722]], "relaxed_in": "r²SCAN", "starting_structure": "a measured one from the Crystallography Open Database"}, "ground_state": {"method": "r²SCAN", "program": "our DFT code", "energy_above_hull_meV_per_atom": 0, "magnetic_order": "none"}, "run_times": {"this_property": ["Our DFT code, r²SCAN single point with Bader charges (34 atoms, 80 k-points): 25 s on 16 vCPUs (AMD EPYC)."]}}